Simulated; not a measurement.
{"formula": "BaSr2Au", "space_group": "Cmcm", "property": "Bader charges", "method": {"name": "r²SCAN+rVV10, with Bader's analysis of the density", "program": "our DFT code", "known_error": "In our tests on over 100 crystals, our DFT code's and VASP's mean charges of an element differed by 0.01 e in the median, and by about 0.3 e at most, in perchlorates, where our DFT code's match a calculation with all the electrons."}, "notes": ["A Bader charge is not an oxidation state: in a salt it's usually smaller, and in an alloy it also counts how the atoms share the space.", "Our own script averages the atoms' charges, and gives any maximum of the density on a bond between two like atoms of a non-metal or metalloid to those atoms.", "Electrons between the atoms, as in an electride, count as an atom's unless the density has a maximum there.", "The values leave out spin–orbit coupling."], "values": {"mean_charges_e": {"Ba": 0.74, "Sr": 0.75, "Au": -2.25}, "mean_basin_volumes_Å3": {"Ba": 42.6, "Sr": 37.2, "Au": 53.7}}, "structure": {"cell": {"a": 4.358, "b": 14.658, "c": 10.689}, "sites": [["Ba", "4c", 0, 0.0835, 0.25], ["Sr", "8f", 0, 0.3512, 0.0711], ["Au", "4c", 0, 0.7502, 0.25]], "relaxed_in": "r²SCAN+rVV10", "starting_structure": "a calculated one from the Alexandria database"}, "ground_state": {"method": "r²SCAN+rVV10", "program": "our DFT code", "energy_above_hull_meV_per_atom": 30, "magnetic_order": "none"}, "run_times": {"this_property": ["Our DFT code, r²SCAN+rVV10 single point with Bader charges (8 atoms, 288 k-points): 14 s on 16 vCPUs (AMD EPYC)."]}}